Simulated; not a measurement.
{"formula": "Ni2Sc2O7", "space_group": "Fd-3m", "property": "point defect", "of": {"defect": "O vacancy", "site": ["O", "48f", 0.335, 0.125, 0.125]}, "method": {"name": "HSE06 supercell at one k-point, with the atoms held where r²SCAN left them after a search in PBEsol, and corrected for its size", "program": "VASP 6.6.1, with our DFT code for the band gap and the permittivities, and pydefect 0.10.1 for the correction", "known_error": "Seven anion vacancies' levels were 0.5 eV from measured ones on average."}, "caution": "Some of these results are doubtful; see the notes after them.", "structure": {"origin_choice": 2, "cell": {"a": 9.449}, "sites": [["Ni", "16c", 0, 0, 0], ["Sc", "16d", 0.5, 0.5, 0.5], ["O", "8b", 0.375, 0.375, 0.375], ["O", "48f", 0.335, 0.125, 0.125]], "relaxed_in": "r²SCAN", "starting_structure": "a guess, made by putting other elements into another crystal's structure, and relaxing or resizing it with learned potentials"}, "values": {"host_band_gap_eV": 2.0, "stable_charges": [2, 0], "transition_levels": [{"charges": "+2/0", "above_valence_band_eV": 0.57, "below_conduction_band_eV": 1.44}]}, "ground_state": {"method": "r²SCAN", "program": "our DFT code", "energy_above_hull_meV_per_atom": 0, "magnetic_order": "none"}, "notes_on_the_results": {"notes": ["Charges from +2 to −2 were calculated, in a supercell of 88 atoms whose images lie 9.4 Å apart. There, at one mean-value k-point, away from Γ, VASP relaxed 15 defect structures with PBEsol, and then, with r²SCAN, the best at each charge that the defect held. A relaxation stops, often at its first step in the second functional, once it is predicted to gain under 4 meV more in the first or 8 meV in the second, and that gain is counted. One that runs out of steps may have up to 50 meV left. The size correction (after Kumagai and Oba) uses a static permittivity of 22. Of two sites it is on the one that is lowest at a charge of +2, by 2.01 eV in PBEsol. Its other charges were started only there, and on another site its levels may differ.", "VASP then ran HSE06 on three of the defect's structures and on the perfect cell, with the atoms held. Those are the states that were stable in r²SCAN or might become so, and the hybrid hasn't tested any other charge. The valence-band top is the perfect cell's highest level, moved by r²SCAN's step from its k-point to the true top, and the gap of 2.0 eV is HSE06's by our DFT code.", "As the Fermi level rises through the gap, the defect's charge goes from +2 to 0. (+2/0) lies 0.57 eV above the valence-band top and 1.44 eV below the conduction-band bottom. It takes more than one electron at once (negative U), and there the charge +1 lies 0.12 eV higher. No negative state was found to be stable in the gap.", "Counting from the valence-band top, the study from r²SCAN's energies, in the same gap, has (+2/+1) at 0.96 eV; (+1/0) at 1.09 eV.", "At a charge of +2, its 2 nearest Ni (at first 1.85 Å away) move about 0.1 Å outwards. At a charge of 0, with two unpaired electrons and 73% of the atoms' spin on two Ni, its 2 nearest Ni (at first 1.85 Å away) move by under 0.05 Å on average.", "At a charge of +1, HSE06 leaves a force of 1.2 eV/Å, net of any in the perfect cell, on an atom of a localised state that misses being stable by 0.12 eV, so that state might gain up to some tenths of an eV by relaxing.", "Each charge's spin was chosen at a k-point that splits degenerate levels, and in PBEsol unless another came close there, so a higher one may be the true one. The host's Ni may turn high-spin beside a defect, which wasn't sought, so lower states may have been missed.", "The remaining notes are on the crystal's structure and ground state.", "At its size, the gap in r²SCAN is typically 20 to 40% too narrow, by our tests, and can be under half the real one."]}, "run_times": {"this_property": ["Our DFT code, r²SCAN single point (22 atoms, 4×4×4 k-mesh): 8 s on 4 vCPUs (Intel Xeon).", "Our DFT code, HSE06 single point (22 atoms, 4×4×4 k-mesh): 49 s on 16 vCPUs (Intel Xeon).", "Our DFT code, r²SCAN single point with band energies (22 atoms, 5×5×5 k-mesh, bands at 4 k-points): 10 s on 4 vCPUs (Intel Xeon).", "Our DFT code, r²SCAN DFPT Γ-point phonons, permittivity and Born charges with their ground state (22 atoms, 5×5×5 k-mesh, further k-points of its own for the field's response): 97 s on 16 vCPUs (Intel Xeon).", "pydefect, finite-size charge corrections, 16 runs: 2 to 3 s each on 4 vCPUs (AMD EPYC), summing to 45 s.", "Its runs, timed or not, include those on the perfect crystal, and the semilocal search for the defect's structures."]}}